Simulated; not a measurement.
{"subject": "Diffusion of one Ta adatom at a close-packed step of Fe(110)", "series": ["Adatoms at a close-packed step of Fe(110), in which the adatom changes", "Ta adatoms at a close-packed step of metals' bcc (110) faces, in which the substrate's metal changes"], "substrate": "The cell has Fe₈₀ and one adatom, in 9.91 × 10.70 Å at 90°, and is 24.0 Å high. It was cut from the bcc crystal (a = 2.861 Å in RPBE), with close-packed rows along x, and its lowest 40 atoms are held. The slab is the vicinal (5 4 1) face, whose straight steps have no kinks and lie only four or five rows apart. In RPBE the slab's moments of over 0.3 μB are all parallel. The clean slab was relaxed in each semilocal method, also from one random shake, which found nothing lower by over 0.02 eV. No other reconstruction was tried, whatever the real face does.", "method": {"RPBE": "Plane-wave PAW in the DFT code, with a cutoff of 420 eV (the middle of a smooth one), 3 × 3 k-points centred on Γ, Gaussian smearing of 0.15 eV extrapolated to zero, and a dipole correction. Spin is collinear, with a free moment. Each site and saddle is converged to 0.03 eV/Å on DFT's own forces, and each saddle's DFT curvature along its path is negative or nearly zero, unless a doubt says otherwise. Forces had an SCF tolerance of 1e-6 eV an atom, which is looser than the default. Each energy had the default, and the program's search for lower electronic states. In a magnetic slab that search keeps the order of the slab's moments.", "r²SCAN+rVV10": "Converged in the same way at its own lattice constant (-0.2%), with a cutoff of 510 eV. Its points began at RPBE's, and it had no search of its own for other sites or paths.", "search": "The learned potential PET-OMat-S v1.0.0, corrected to this case's 31 RPBE points, proposed the structures. From 20 unlike places it found 5 sites and traced 3 paths between sites, and 2 exchanges with one surface atom, of which DFT followed the lowest if it came within about 0.6 eV of the hops. Every energy here is DFT's, but which sites a saddle joins, and the stability of each point in other directions, rest on that corrected potential.", "left_out": "The energies have no zero-point or thermal part, and no spin–orbit coupling. The cell is neutral, and the surface has no defects but those named."}, "known_errors": ["Against 5 measured barriers along steps, r²SCAN+rVV10's median error is 35% (0.27 eV), and against 10 measured Ehrlich–Schwoebel barriers it is 0.15 eV (120% of their mean size), with 0.68 eV the worst. PBEsol's are 39% and 136%, and RPBE's 30% and 98%. Always guessing the median measured value would err by 18% and 0.05 eV (44%), so both miss our marks. It was noticed afterwards that one measured descent probably counts from a trap at the step's brink. Counted so, r²SCAN+rVV10's median error falls to 0.10 eV (85%), which still misses. Real steps have kinks, at which descent can be easier. On flat faces, mostly of metals, r²SCAN+rVV10's barriers have a median error of 26% against 87 measurements, which misses our mark of 20%.", "Against 26 measured adsorption energies of metal atoms, nearly all on metals, r²SCAN+rVV10's median error is 26% (0.53 eV; always guessing the measured median gives 15%), and it binds too strongly in 21. That misses our mark of 10%.", "A harder search from other starts, begun on another potential, was made for 7 random cases of this sort (1 slower one had not ended, and may do worse). It changed none of 27 barriers by over 0.03 eV, and 1 more had a value in only one of the searches. Rearranged structures are only met by chance, and it met one over 0.1 eV below the usual search's lowest in none of those cases.", "In 4 random cases at steps, one more layer with a finer k-mesh and more vacuum changed barriers by a mean of 0.02 eV (4% of their mean size) and at most 0.05 eV, and adsorption energies by a mean of 0.01 eV (1% or less of their mean size) and at most 0.01 eV. It changed one case's Ehrlich–Schwoebel barriers by more, from +0.09 to -0.06 eV by a hop, and from -0.07 to -0.16 by exchange. Wider terraces weren't tried. "], "meanings": "An adsorption energy is from the clean slab and the free atom, and is negative where the atom binds. The terrace's hop runs along the step, between the first and second rows behind the edge's own. A barrier for descending counts from the lowest site at the brink, or from the terrace's if the brink has none. An Ehrlich–Schwoebel barrier is the descent's saddle less that of the terrace's hop. In an exchange the adatom takes the place of an atom of the edge, and pushes it out to the step's foot. Exchange on the terrace and along the foot isn't covered, though on some (100) faces it is the terrace's easier move.", "energies_eV": {"barrier for hopping on the terrace": {"RPBE": 0.221, "r²SCAN+rVV10": 0.264}, "barrier for hopping along the step's foot": {"RPBE": 0.249, "r²SCAN+rVV10": 0.273}, "barrier for descending by a hop": {"RPBE": 1.429, "r²SCAN+rVV10": 1.686}, "Ehrlich–Schwoebel barrier, by a hop": {"RPBE": 1.574, "r²SCAN+rVV10": 1.975}, "barrier for descending by exchange": {"RPBE": 0.285, "r²SCAN+rVV10": 0.262}, "Ehrlich–Schwoebel barrier, by exchange": {"RPBE": 0.43, "r²SCAN+rVV10": 0.551}, "energy at the step's foot, from the terrace": {"RPBE": -0.654, "r²SCAN+rVV10": -0.588}, "adsorption energy at the step's foot": {"RPBE": -7.3, "r²SCAN+rVV10": -7.749}}, "rates_per_second": {"about": "At 25, 100, 250 and 400 °C, for crossing one copy of that saddle from the site that its barrier counts from, by transition-state theory with no tunnelling or recrossing. Every method takes RPBE's prefactors, which treat the adatom alone, on a held slab, as a quantum harmonic oscillator. The prefactors haven't been checked against measurements, and an error of 0.1 eV in a barrier changes a rate 49-fold at 25 °C and 5.6-fold at 400 °C.", "hopping on the terrace": {"prefactor": "9.2e11, 9.2e11, 9.2e11, 9.2e11 (from vibrations of 0.9, 2.4 and 4.8 THz at the site, and 2.4 and 5.0 THz across the saddle)", "RPBE": "1.7e8, 9.5e8, 6.8e9, 2.0e10", "r²SCAN+rVV10": "3.2e7, 2.5e8, 2.6e9, 9.7e9"}, "hopping along the step's foot": {"prefactor": "1.4e12, 1.4e12, 1.4e12, 1.4e12 (from vibrations of 1.4, 2.5 and 4.3 THz at the site, and 2.5 and 4.4 THz across the saddle)", "RPBE": "8.4e7, 5.9e8, 5.4e9, 1.9e10", "r²SCAN+rVV10": "3.3e7, 2.8e8, 3.2e9, 1.2e10"}, "descending by a hop": {"prefactor": "1.3e12, 1.3e12, 1.3e12, 1.3e12 (from vibrations of 1.4, 2.1 and 4.8 THz at the site, and 2.2 and 4.7 THz across the saddle)", "RPBE": "9.3e-13, 6.7e-8, 2.3e-2, 2.7e1", "r²SCAN+rVV10": "4.2e-17, 2.3e-11, 7.6e-5, 3.2e-1"}, "descending by exchange": {"prefactor": "9.2e11, 9.2e11, 9.2e11, 9.2e11 (assumed to be that for hopping on the terrace, so these rates may be tenfold off or more)", "RPBE": "1.4e7, 1.3e8, 1.7e9, 6.8e9", "r²SCAN+rVV10": "3.4e7, 2.7e8, 2.8e9, 1.0e10"}}, "sites_and_saddles_in_RPBE": {"terrace site": {"nearest_neighbours_A": "1 Fe at 2.29, 1 Fe at 2.30, 1 Fe at 2.55, 1 Fe at 2.62", "distance_beyond_the_edge's_row_A": -3.53, "height_over_the_edge's_row_A": 1.72, "most_displaced_atom_of_the_slab": "Fe, by 0.11 Å", "adatom's_Bader_charge_e": 0.45, "adatom's_Hirshfeld_moment_muB_along_the_top_layer's": -1.16, "change_in_the_work_function_eV": -0.52, "atoms_around_the_adatom_A": "Ta 0.00 0.00 0.00; Fe 0.88 0.82 -1.95; Fe -0.81 -1.56 -1.49; Fe -1.61 0.80 -1.81; Fe 1.68 -1.47 -1.37; Fe 0.02 -0.72 -3.66; Fe 0.00 3.10 -2.19; Fe -3.24 -1.47 -1.37; Fe 3.31 0.78 -1.80; Fe 0.17 -3.75 -0.99"}, "saddle on the terrace": {"energy_over_the_terrace_site_eV": 0.221, "nearest_neighbours_A": "1 Fe at 2.23, 1 Fe at 2.25", "distance_beyond_the_edge's_row_A": -3.5, "height_over_the_edge's_row_A": 1.73, "most_displaced_atom_of_the_slab": "Fe, by 0.16 Å", "adatom's_Bader_charge_e": 0.46, "adatom's_Hirshfeld_moment_muB_along_the_top_layer's": -1.09, "change_in_the_work_function_eV": -0.5, "adatom's_rough_share_of_the_motion_along_the_path": 0.94, "atoms_around_the_adatom_A": "Ta 0.00 0.00 0.00; Fe -0.43 0.88 -2.00; Fe 0.50 -1.58 -1.52; Fe -1.95 -1.43 -1.36; Fe 2.02 0.80 -1.79; Fe -2.86 0.84 -1.82; Fe 2.93 -1.48 -1.37; Fe -1.23 -0.70 -3.66; Fe 1.26 -0.68 -3.66; Fe -1.06 -3.73 -1.04; Fe 1.24 3.12 -2.22; Fe -1.25 3.16 -2.21; Fe 1.42 -3.78 -0.99"}, "site at the brink": {"energy_over_the_terrace_site_eV": 0.366, "nearest_neighbours_A": "1 Fe at 2.28, 1 Fe at 2.33, 1 Fe at 2.41", "distance_beyond_the_edge's_row_A": -1.39, "height_over_the_edge's_row_A": 1.72, "most_displaced_atom_of_the_slab": "Fe, by 0.13 Å", "adatom's_Bader_charge_e": 0.44, "adatom's_Hirshfeld_moment_muB_along_the_top_layer's": -1.14, "change_in_the_work_function_eV": -0.47, "atoms_around_the_adatom_A": "Ta 0.00 0.00 0.00; Fe 1.07 0.63 -1.92; Fe -0.54 -1.72 -1.47; Fe -1.46 0.61 -1.82; Fe 1.89 -1.61 -1.37; Fe 0.15 2.88 -2.20; Fe -2.98 -1.65 -1.39; Fe 0.19 -0.92 -3.62; Fe 3.50 0.58 -1.76"}, "saddle of the descent by a hop": {"energy_over_the_terrace_site_eV": 1.795, "nearest_neighbours_A": "1 Fe at 2.16, 1 Fe at 2.19", "distance_beyond_the_edge's_row_A": 0.59, "height_over_the_edge's_row_A": 1.44, "most_displaced_atom_of_the_slab": "Fe, by 0.21 Å", "adatom's_Bader_charge_e": 0.44, "adatom's_Hirshfeld_moment_muB_along_the_top_layer's": -0.9, "change_in_the_work_function_eV": -0.43, "adatom's_rough_share_of_the_motion_along_the_path": 0.91, "atoms_around_the_adatom_A": "Ta 0.00 0.00 0.00; Fe -1.28 0.41 -1.69; Fe 1.39 0.38 -1.65; Fe 0.35 2.60 -1.83; Fe 0.26 -1.25 -3.10; Fe -2.14 2.64 -1.89; Fe -0.45 1.11 -3.74; Fe -3.65 0.30 -1.48; Fe 3.76 0.28 -1.46; Fe -2.24 -1.24 -3.20"}, "saddle of the descent by exchange": {"energy_over_the_terrace_site_eV": 0.651, "nearest_neighbours_A": "1 Fe at 2.35, 1 Fe at 2.36, 1 Fe at 2.37, 1 Fe at 2.67", "distance_beyond_the_edge's_row_A": -1.07, "height_over_the_edge's_row_A": 1.49, "most_displaced_atom_of_the_slab": "Fe, by 0.75 Å", "adatom's_Bader_charge_e": 0.45, "adatom's_Hirshfeld_moment_muB_along_the_top_layer's": -1.05, "change_in_the_work_function_eV": -0.46, "adatom's_rough_share_of_the_motion_along_the_path": 0.25, "atoms_around_the_adatom_A": "Ta 0.00 0.00 0.00; Fe -1.32 0.91 -1.72; Fe -0.44 -2.06 -1.07; Fe 1.22 1.05 -1.74; Fe 1.98 -1.27 -1.25; Fe -2.79 -1.26 -1.22; Fe 0.28 -0.59 -3.36; Fe 0.27 3.27 -2.05; Fe 3.64 0.95 -1.60; Fe -2.20 -0.56 -3.46"}, "site at the step's foot": {"energy_over_the_terrace_site_eV": -0.654, "nearest_neighbours_A": "1 Fe at 2.33, 1 Fe at 2.42, 1 Fe at 2.54, 1 Fe at 2.63, 1 Fe at 2.74", "distance_beyond_the_edge's_row_A": 2.33, "height_over_the_edge's_row_A": -0.15, "most_displaced_atom_of_the_slab": "Fe, by 0.12 Å", "adatom's_Bader_charge_e": 0.51, "adatom's_Hirshfeld_moment_muB_along_the_top_layer's": -0.95, "change_in_the_work_function_eV": -0.2, "atoms_around_the_adatom_A": "Ta 0.00 0.00 0.00; Fe 0.71 0.81 -2.06; Fe -0.95 -1.52 -1.61; Fe -0.83 2.38 -0.27; Fe 1.53 -1.49 -1.53; Fe -1.80 0.78 -1.91; Fe 1.61 2.30 -0.31; Fe 3.15 0.78 -1.93; Fe -0.12 -0.72 -3.80; Fe -0.08 -3.76 -1.08; Fe -0.09 3.11 -2.46; Fe -3.39 -1.47 -1.49; Fe -3.29 2.31 -0.27"}, "saddle along the step's foot": {"energy_over_the_terrace_site_eV": -0.406, "nearest_neighbours_A": "1 Fe at 2.29, 1 Fe at 2.32, 1 Fe at 2.50", "distance_beyond_the_edge's_row_A": 2.33, "height_over_the_edge's_row_A": -0.17, "most_displaced_atom_of_the_slab": "Fe, by 0.17 Å", "adatom's_Bader_charge_e": 0.49, "adatom's_Hirshfeld_moment_muB_along_the_top_layer's": -0.87, "change_in_the_work_function_eV": -0.19, "adatom's_rough_share_of_the_motion_along_the_path": 0.95, "atoms_around_the_adatom_A": "Ta 0.00 0.00 0.00; Fe -0.44 0.84 -2.08; Fe 0.48 -1.57 -1.63; Fe 0.56 2.43 -0.25; Fe 2.02 0.77 -1.87; Fe -1.98 -1.47 -1.48; Fe -1.86 2.31 -0.23; Fe -2.88 0.79 -1.91; Fe 2.91 -1.50 -1.46; Fe 3.02 2.33 -0.24; Fe -1.21 -0.73 -3.77; Fe 1.29 -0.71 -3.77; Fe -1.17 -3.76 -1.07; Fe -1.18 3.13 -2.44; Fe 1.32 -3.79 -1.06; Fe 1.30 3.10 -2.45"}}, "clean_surface": {"work_function_eV": {"RPBE": 4.31, "r²SCAN+rVV10": 4.61}, "largest_Hirshfeld_moment_of_an_atom_muB": {"RPBE": 3.01, "r²SCAN+rVV10": 3.13}}, "free_atom": {"moment_muB": {"RPBE": 3.0, "r²SCAN+rVV10": 3.0}}, "run_times": ["r²SCAN+rVV10 relaxation of a bulk metal in the DFT code (1 atoms): 10 s on 8 vCPUs (AMD EPYC).", "r²SCAN+rVV10 relaxation of a clean slab (80 atoms): 50 s on one H100.", "RPBE relaxation of a bulk metal in the DFT code (1 atoms): 7 s on 8 vCPUs (AMD EPYC).", "RPBE relaxation of a clean slab, 2 runs (80 atoms): 13 to 34 s each on one H100.", "search for sites and paths on the learned potential PET-OMat-S v1.0.0 (81 atoms): 233 s on 8 vCPUs (Intel Xeon).", "RPBE single points that steer the search in the DFT code, 5 runs (81 atoms): 20 to 45 s each on one H100.", "search for sites and paths on the learned potential PET-OMat-S v1.0.0, corrected to the DFT points so far, 2 runs (81 atoms): 343 to 370 s each on 8 vCPUs (AMD EPYC).", "RPBE points that settle a minimum, and its search for lower states, in the DFT code, 3 runs (81 atoms): 46 to 51 s each on one H100.", "RPBE points that settle a saddle, and its search for lower states, in the DFT code, 4 runs (81 atoms): 38 to 47 s each on one H100.", "RPBE single point of a clean slab, with the search for lower states, in the DFT code (80 atoms): 22 s on one H100.", "RPBE states of a free atom in the DFT code (1 atoms): 17 s on 8 vCPUs (AMD EPYC).", "RPBE single points for the adatom's vibrations in the DFT code, 6 runs (81 atoms): 31 to 44 s each on one H100.", "r²SCAN+rVV10 single point of a clean slab, with the search for lower states, in the DFT code (80 atoms): 30 s on one H100.", "r²SCAN+rVV10 states of a free atom in the DFT code (1 atoms): 64 s on 8 vCPUs (AMD EPYC).", "r²SCAN+rVV10 points that settle a minimum, and its search for lower states, in the DFT code, 3 runs (81 atoms): 52 to 69 s each on one H100.", "r²SCAN+rVV10 points that settle a saddle, and its search for lower states, in the DFT code, 4 runs (81 atoms): 64 to 319 s each on one H100."]}